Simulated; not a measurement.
{"formula": "Tl2BiScS4", "space_group": "P2/m", "property": "Bader charges", "method": {"name": "r²SCAN+rVV10, with Bader's analysis of the density", "program": "our DFT code", "known_error": "In our tests on over 100 crystals, our DFT code's and VASP's mean charges of an element differed by 0.01 e in the median, and by about 0.3 e at most, in perchlorates, where our DFT code's match a calculation with all the electrons."}, "notes": ["Sites are numbered by element in the order of the structure's list, and are given only where an element's atoms differ by 0.05 e or more.", "A Bader charge is not an oxidation state: in a salt it's usually smaller, and in an alloy it also counts how the atoms share the space.", "Our own script averages the atoms' charges, and gives any maximum of the density on a bond between two like atoms of a non-metal or metalloid to those atoms.", "The values leave out spin–orbit coupling.", "The remaining notes are on the crystal's structure and ground state.", "Without spin–orbit coupling, the gap in r²SCAN+rVV10 of a compound of Pb, Bi or Po can be far wider than the real one, as it is in PbTe and Bi₂Te₃.", "With spin–orbit coupling a gap in r²SCAN+rVV10 is usually too narrow, so it needn't be nearer the real one than the gap without."], "structure": {"cell": {"a": 6.872, "b": 3.921, "c": 7.717, "beta": 106.79}, "sites": [["Tl", "1a", 0, 0, 0], ["Tl", "1e", 0.5, 0.5, 0], ["Bi", "1f", 0, 0.5, 0.5], ["Sc", "1g", 0.5, 0, 0.5], ["S", "2m", 0.2544, 0, 0.704], ["S", "2n", 0.2855, 0.5, 0.3057]], "relaxed_in": "r²SCAN+rVV10", "starting_structure": "a calculated one from the Alexandria database"}, "values": {"mean_charges_e": {"Tl": 0.61, "Bi": 1.37, "Sc": 1.88, "S": -1.12}, "charges_of_unlike_sites_e": {"S1": -1.07, "S2": -1.16}, "mean_basin_volumes_Å3": {"Tl": 28.7, "Bi": 21.2, "Sc": 10.6, "S": 27.5}}, "ground_state": {"method": "r²SCAN+rVV10", "program": "our DFT code", "energy_above_hull_meV_per_atom": 15, "magnetic_order": "none"}, "run_times": {"this_property": ["Our DFT code, r²SCAN+rVV10 single point with Bader charges (8 atoms, 200 k-points): 17 s on 4 vCPUs (AMD EPYC)."]}}